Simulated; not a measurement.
{"formula": "Ca(ClO2)2", "space_group": "Ccce", "property": "refractive index and optical absorption", "method": {"name": "r²SCAN+rVV10 by independent particles, moved to HSE06's gap, without excitons, local fields, phonons or spin–orbit coupling", "program": "dft", "known_error": "In our tests on 54 crystals with direct gaps over 1.2 eV, it missed the refractive index measured below the gap by 3% on average, while Abbe numbers were about a quarter too high, and absorption near the edge was often only half the measured."}, "notes": ["Local fields would lower the index and the absorption most for light polarised perpendicular to its layers. In our tests on four layered semiconductors, that index less the one within the layers was 0.2 to 0.6 too high, so a large birefringence may be half the real one, and a small one many times too small or of the wrong sign.", "Coordinates of k are in the reciprocal axes of the conventional cell.", "The remaining notes are on the crystal's structure and ground state.", "The gap in r²SCAN+rVV10 is typically 20 to 30% too narrow, by our tests."], "structure": {"origin_choice": 2, "cell": {"a": 5.709, "b": 12.113, "c": 5.67}, "sites": [["Ca", "4a", 0, 0.25, 0.25], ["Cl", "8f", 0, 0.5758, 0.25], ["O", "16i", 0.1619, 0.1498, 0.5909]], "relaxed_in": "r²SCAN+rVV10", "starting_structure": "a measured one from the Crystallography Open Database"}, "values": {"refractive_index_at_long_wavelengths": 1.79, "electronic_permittivity": 3.19, "refractive_index_at_589_nm": 1.81, "refractive_index_at_589_nm_by_polarisation": {"along a": 1.85, "along b": 1.74, "along c": 1.84}, "birefringence_at_long_wavelengths": 0.104, "birefringence_at_589_nm": 0.111, "abbe_number": 45, "onset_of_direct_absorption_at_1_per_μm_eV": 5.01, "onset_above_band_gap_eV": 0.77, "onset_of_direct_absorption_at_10_per_μm_eV": 5.7, "direct_absorption_at_589_nm_per_μm": 0, "efficiency_of_an_ideal_solar_cell_0.5_μm_thick_by_direct_absorption_percent": 0.0}, "ground_state": {"method": "r²SCAN+rVV10", "program": "dft", "energy_above_hull_meV_per_atom": 232, "magnetic_order": "none"}, "notes_on_the_results": {"notes": ["Every transition is moved up by 1.40 eV, which makes the least direct gap 4.34 eV, as in HSE06. The band gap in HSE06 is 4.23 eV, and without phonons nothing is absorbed between the two.", "The transition across r²SCAN+rVV10's least direct gap, at the zone-boundary point k = (0, 1, 0), is weak: its Kane energy 2|p|²/m is 0.01 eV, as a mean over polarisations (0.00 along a, 0.00 along b and 0.04 along c). The first transition at that point whose mean Kane energy is 1 eV or more lies 2.26 eV higher.", "Direct absorption that is under 1 per μm, but can still matter in a thick piece, begins at the least direct gap of 4.34 eV.", "Some polarisation reaches 1 per μm at 4.92 eV, and at 5.07 eV all of them do, a spread of 0.16 eV. By axis, it is first reached at 5.07 eV along a, 4.92 eV along b and 4.99 eV along c.", "Up to 11 eV, the mean ε₂, smoothed by 0.1 eV, has peaks of 0.70 at 5.8 eV, 4.2 at 7.9 eV and 2.9 at 9.8 eV.", "The onsets share the error of HSE06's gap. In our tests on crystals other than halides to which it gave 4 to 6 eV, HSE06 missed 14 measured band gaps by 0.4 eV on average, nearly always too narrow, and 28 edges of absorption by as much, either way.", "The remaining notes are on the crystal's structure and ground state.", "Its volume ends 6% smaller than in the measured structure from which it began. The calculation leaves out thermal and zero-point expansion."]}, "run_times": {"this_property": ["HSE06 single point with band energies (14 atoms, 48 k-points, bands at 5 k-points): 16 s on 16 vCPUs (AMD EPYC).", "r²SCAN+rVV10 single point with independent-particle optics, 2 runs (14 atoms, 96 k-points): 26 s (1 k-point for the optics, 33 empty bands) and 3.9 min (53 empty bands, k·p interpolation between the k-points) on 4 vCPUs (AMD EPYC).", "Together these used 22 vCPU-minutes."]}}